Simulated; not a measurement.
{"formula": "Cs2NbI4Br2", "space_group": "I4/mmm", "property": "magnetic ordering temperature, exchange couplings and magnons", "method": {"name": "r²SCAN+rVV10 fit to collinear orders' energies, with a classical Monte Carlo", "program": "The DFT code and UppASD 6.0.2", "known_error": "On insulators in our tests, it came within a quarter of the measured ordering temperature for 8 of 17, and was mostly too high."}, "notes": ["The couplings are from the energies of collinear orders, with the relaxed crystal held. 10 runs were made, in cells of up to 36 atoms. The k-meshes have 16 to 36 points.", "The Curie–Weiss temperature is much rougher than an ordering temperature, and can have the wrong sign where couplings compete.", "A coupling's neighbours are the number of such pairs that an atom of its first site has, on average.", "With the same couplings, quantum spins S would have mean-field and Curie–Weiss temperatures (S + 1)/S times as large as these classical ones.", "The values leave out spin–orbit coupling.", "The remaining notes are on the crystal's structure and ground state.", "Without a U, the gap in r²SCAN+rVV10 of a compound with moments on an open d shell can be several times too narrow.", "r²SCAN+rVV10 can choose the wrong magnetic order, or give one to a crystal that really has none."], "caution": "Some of these results are doubtful; see the notes after them.", "values": {"neel_temperature_K": 9.1, "mean_field_temperature_K": 22, "curie_weiss_temperature_K": -22, "model_keeps_the_order": true, "magnon_bandwidth_meV": 11, "mean_spins_with_what_they_induce_μB": {"Nb": 1.0}, "chief_couplings": [{"pair": "Nb–Nb", "distance_Å": 8.25, "neighbours": 4, "spins": "opposed", "J_meV": -1.4}]}, "structure": {"cell": {"a": 8.252, "c": 10.537}, "sites": [["Cs", "4d", 0, 0.5, 0.25], ["Nb", "2a", 0, 0, 0], ["I", "8h", 0.2436, 0.2436, 0], ["Br", "4e", 0, 0, 0.24]], "relaxed_in": "r²SCAN+rVV10", "starting_structure": "a calculated one, made by putting other elements into a structure from the Materials Project or the Crystallography Open Database and relaxing it with the learned potential PET-OMat"}, "ground_state": {"method": "r²SCAN+rVV10", "program": "dft", "energy_above_hull_meV_per_atom": 0, "magnetic_order": "antiferromagnetic"}, "notes_on_the_results": {"notes": ["They are fitted to E = −Σ J e·e over pairs of unit vectors, so a positive J favours parallel spins. There are 2 couplings, out to 8.3 Å, which take in those of longer bonds. Of the couplings, 1 is too small to tell from none, and taken as none. The fit misses the energies by 0.02 meV per spin, where those energies span 5.6 meV per spin.", "All of one atom's couplings add up to: Nb +5.60 meV. In such a sum each counts as positive where it favours this order. In the model, parallel spins lie 5.6 meV per spin above this order, with the structure held.", "In the model this order is stable against every small turn, so no spiral, canting or other order lies lower.", "In one direction its order has next to no stiffness, since its layers or chains are hardly coupled or since couplings cancel, and a lone layer or chain of such spins never quite orders. So the Monte Carlo's figure is only an estimate: the temperature at which the order spreads across the finite sample that was simulated, or across one of its layers. Whether and where the real crystal orders would depend on its anisotropy and on quantum fluctuations, which are left out.", "The magnons are from linear spin-wave theory without anisotropy, and long waves travel at 9.9 km/s in the fastest direction. The long waves' speed in the slowest direction couldn't be settled. But the long waves depend too much on distant couplings for that to be given as a value."]}, "run_times": {"this_property": ["r²SCAN+rVV10 single point, 10 runs (spin-polarised): from 18 s (18 atoms, 32 k-points) to 61 s (36 atoms, 16 k-points) on 16 vCPUs (Intel Xeon), summing to 5.4 min.", "UppASD, classical Heisenberg Monte Carlo temperature scan with the model's ground state and spin waves (2 spins and 4 couplings per cell, supercells of some thousands of spins): 23 s on 16 vCPUs (Intel Xeon).", "Together these used 93 vCPU-minutes."]}}